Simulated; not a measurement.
{"formula": "Li2CoSn3O8", "space_group": "R-3m", "property": "refractive index and optical absorption", "method": {"name": "r²SCAN+U by independent particles, moved to HSE06's gap, without excitons, local fields, phonons or spin–orbit coupling", "program": "dft", "known_error": "We have no test on magnets, and in our tests on 54 other crystals with direct gaps over 1.2 eV, it missed the refractive index measured below the gap by 3% on average."}, "notes": ["In a magnet one shift for all transitions is crude, and those within an ion's own shell, which colour many such crystals, are missing. Its magnetic order, with its orbitals, has less symmetry than the given structure, and so adds to any difference between polarisations. Domains, or warmth, would average that part out.", "The onsets share the error of HSE06's gap. In our tests on 44 magnetic insulators of 3d metals, HSE06 missed the measured gap, mostly an edge of absorption, by 0.7 eV on average, and was usually too wide.", "The remaining notes are on the crystal's structure and ground state.", "In our tests on oxides, the gap in r²SCAN with a U missed measured ones by 0.5 eV on average, and was about as often too wide as too narrow.", "r²SCAN+U can choose the wrong magnetic order, or give one to a crystal that really has none."], "caution": "Some of these results are doubtful; see the notes after them.", "structure": {"cell": {"a": 6.241, "c": 14.929}, "sites": [["Li", "6c", 0, 0, 0.3813], ["Co", "3a", 0, 0, 0], ["Sn", "9d", 0.5, 0, 0.5], ["O", "6c", 0, 0, 0.2421], ["O", "18h", 0.1518, 0.8482, 0.0907]], "relaxed_in": "r²SCAN+U (U = 2.3 eV on Co)", "starting_structure": "a calculated one, made by putting other elements into a structure from the Materials Project or the Crystallography Open Database and relaxing it with the learned potential PET-OMat"}, "values": {"refractive_index_at_long_wavelengths": 1.86, "electronic_permittivity": 3.46, "refractive_index_at_589_nm": 1.9, "refractive_index_at_589_nm_by_polarisation": {"across c": 1.9, "along c": 1.88}, "birefringence_at_long_wavelengths": 0.022, "birefringence_at_589_nm": 0.02, "abbe_number": 34, "onset_of_direct_absorption_at_1_per_μm_eV": 4.26, "onset_above_band_gap_eV": 1.23, "onset_of_direct_absorption_at_10_per_μm_eV": 5.03, "direct_absorption_at_589_nm_per_μm": 0, "efficiency_of_an_ideal_solar_cell_0.5_μm_thick_by_direct_absorption_percent": 0.5}, "ground_state": {"method": "r²SCAN+U", "program": "dft", "energy_above_hull_meV_per_atom": 13, "magnetic_order": "antiferromagnetic"}, "notes_on_the_results": {"notes": ["Every transition is moved up by 0.82 eV, which makes the least direct gap 3.10 eV, as in HSE06. The band gap in HSE06 is 3.03 eV, and without phonons nothing is absorbed between the two.", "The transition across r²SCAN+U's least direct gap is forbidden or nearly so: its Kane energy 2|p|²/m is under 0.01 eV. The first transition at that point whose mean Kane energy is 1 eV or more lies 1.56 eV higher.", "Direct absorption that is under 1 per μm, but can still matter in a thick piece, begins at the least direct gap of 3.10 eV.", "Some polarisation reaches 1 per μm at 3.84 eV, and at 4.49 eV all of them do, a spread of 0.65 eV. By axis, it is first reached at 4.45 eV across c and 3.85 eV along c.", "Up to 10 eV, the mean ε₂, smoothed by 0.1 eV, has peaks of 2.9 at 7.7 eV and 3.9 at 9.7 eV.", "Sunlight (AM1.5G) offers 1.7 mA/cm² above the band gap of 3.03 eV, of which a film 500 nm thick on a mirror, with no reflection at its front, absorbs 0.2 by direct transitions. With only the radiative loss of a perfect absorber with that gap, a film's efficiency would be 0.5%.", "The order of its spins splits polarisations that the given structure makes alike, so the spread of the onsets is unsure, and the birefringence may owe something to that order."]}, "run_times": {"this_property": ["HSE06 single point with band energies (28 atoms, 24 k-points, bands at 3 k-points, spin-polarised): 43 s on 16 vCPUs (AMD EPYC).", "r²SCAN+U single point with independent-particle optics (28 atoms, 108 k-points, 199 bands, k·p interpolation between the k-points, spin-polarised): 1.7 min on 16 vCPUs (Intel Xeon).", "r²SCAN+U single point with independent-particle optics (28 atoms, 108 k-points, 1 k-point for the optics, 49 empty bands, spin-polarised): 38 s on 16 vCPUs (Intel Xeon).", "Together these used 48 vCPU-minutes."]}}